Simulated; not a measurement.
{"formula": "ZrP2S7", "space_group": "Fddd", "property": "spin–orbit splittings at the band edges", "method": {"name": "r²SCAN with spin–orbit coupling", "program": "dft", "known_error": "In our tests on 11 semiconductors with no atom heavier than tellurium, r²SCAN's split-off energies were typically 5% under the measured ones (in Carrier and Wei, arXiv:cond-mat/0403409), while its gaps are usually too narrow, and its spin splittings have had only one test against measurement (Sakano et al., arXiv:1205.3005)."}, "notes": ["The bands, and so the gap, were made self-consistent with spin–orbit coupling, with no atom moved.", "The crystal has an inversion, which with time reversal keeps every level twofold, so no band's spins are split.", "Coordinates of k are in the reciprocal axes of the conventional cell.", "The remaining notes are on the crystal's structure and ground state.", "The gap in r²SCAN+rVV10 is typically 20 to 30% too narrow, by our tests."], "structure": {"origin_choice": 2, "cell": {"a": 8.622, "b": 14.912, "c": 29.794}, "sites": [["Zr", "16g", 0.125, 0.125, 0.0152], ["P", "32h", 0.1294, 0.317, 0.182], ["S", "16f", 0.125, 0.4011, 0.125], ["S", "32h", 0.0318, 0.2836, 0.4242], ["S", "32h", 0.0751, 0.0039, 0.9474], ["S", "32h", 0.0889, 0.3441, 0.732]], "relaxed_in": "r²SCAN+rVV10", "starting_structure": "a calculated one from the Materials Project"}, "values": {"r²SCAN_gap_without_the_coupling_eV": 1.87, "r²SCAN_gap_with_the_coupling_eV": 1.86, "valence_top_at": "near k = (0.31, 0.31, 0.02)", "conduction_bottom_at": "near k = (0.08, 1, 1)", "valence_spin_splitting_meV": 0, "valence_spin_splitting_coefficient_α_eV_Å": 0, "conduction_spin_splitting_meV": 0, "conduction_spin_splitting_coefficient_α_eV_Å": 0}, "ground_state": {"method": "r²SCAN+rVV10", "program": "dft", "energy_above_hull_meV_per_atom": 0, "magnetic_order": "none"}, "notes_on_the_results": {"notes": ["Without the coupling, neither edge is a threefold level that lies clear of the other bands, so no split-off energy is given."]}, "run_times": {"this_property": ["r²SCAN single point (40 atoms, 15 k-points): 14 s on 4 vCPUs (AMD EPYC).", "r²SCAN single point (40 atoms, 48 k-points): 17 s on 16 vCPUs (AMD EPYC).", "r²SCAN single point with band energies, 3 runs (40 atoms, 15 k-points): from 13 s (bands at 10 k-points) to 29 s (bands at 43 k-points) on 16 vCPUs (AMD EPYC), summing to 61 s.", "r²SCAN+SOC single point with band energies (40 atoms, 15 k-points, with a search for the band edges over many further k-points): 72 s on 16 vCPUs (AMD EPYC).", "Together these used 41 vCPU-minutes."]}}